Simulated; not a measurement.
{"property": "adsorption energy", "adsorbate": "H2S", "adsorbate_name": "hydrogen sulfide", "adsorbate_formula": "H2S", "surface": "bare rutile TiO₂(110)", "series": ["Adsorption of the hydrides of Si, P, S and Cl on bare rutile TiO₂(110), changing the element", "Adsorption of H2S on the bare (110) faces of rutile oxides, changing the metal", "Adsorption of H2S on bare TiO₂ and SrTiO₃, changing the form and face", "Adsorption of H2S on rutile TiO₂(110), changing how the surface is ended"], "definition": "The energy of the slab with one adsorbate, less those of the relaxed clean slab and the free adsorbate, so that a negative one means binding. It has no zero-point, thermal or spin–orbit term.", "method": "Plane-wave PAW DFT, with a dipole correction and Gaussian smearing of 0.01 eV, extrapolated to none. r²SCAN+rVV10 relaxed the slabs at a cutoff of 570 eV with a shifted 2×2 mesh. rev-vdW-DF2, RPBE-D3, HSE06-D3 and ωB97M-V are self-consistent single points on those structures, at 510 eV (570 for ωB97M-V). D3 is the dftd3 library's, with zero damping for RPBE and Becke–Johnson damping for HSE06. The free adsorbate is in a box, at Γ. The DFT code's cutoffs are the middle of a smooth edge, and its single points have its search for lower electronic states. The slab's runs have no spin, and that with the adsorbate was tested for a magnetic state.", "slab": "The slab was cut from the bulk crystal, with 3 trilayers, of which the lowest is held. Its back has split water, which stands in for the crystal below. Its cell has 78 O, 12 H and 36 Ti, and one adsorbate on one side, which is 0.87 per nm².", "search": "The learned potential PET-MAD with D3 proposed poses from 80 starts and 24 further moves. DFT took a few steps in 8 trials, and went on to relax 5. The search was for the whole molecule, and didn't look for its reactions, whose products may lie much lower. Starts were put in contact, so a barrier may lie between the gas and a structure here.", "known_errors": "Against 25 measured energies of small molecules on bare MgO, TiO₂ and ZnO, r²SCAN+rVV10 passed our check. It missed them by 0.12 eV on average (20% of their mean), always binding too strongly, and changes between like cases by 0.08 eV (23%). The other methods' errors in the energies were 9% in rev-vdW-DF2, 17% in RPBE-D3, 24% in HSE06-D3 and 19% in ωB97M-V. None of those adsorbates had S, so this case counts as unchecked. In 76 adsorptions of molecules on silicon and, less often, its oxide and nitride, mostly weak ones, the mean differences from our values corrected to CCSD(T) were 8% (0.05 eV) for r²SCAN+rVV10, 10% for rev-vdW-DF2, 12% for ωB97M-V, 15% for RPBE-D3 and 17% for HSE06-D3. In 70 random cases, two searches that were at least as thorough as this one differed by over 0.05 eV in five (by up to 1.2 eV, or about 50%), and in a sixth only one of them found a minimum with the molecule whole. So a lower structure is missed in a few per cent or more. In 25 cases, 1.3 to 2 times the area moved the energy by 0.02 eV on average (1%), and 0.19 at most. In 27 cases on nine crystalline faces, a slab half as thick again moved it by 0.01 eV on average (1%) and 0.08 at most, but on rutile TiO₂(110) the thickness moved it by up to 0.3 eV (12%).", "notes": ["Binding on this face swings with the number of layers. On the bare slab, split water is bound about 0.1 eV (8%) more strongly than the mean for six and seven layers, and NH₃ within 2% of it. The slab's highest filled level lies in its lower half, about 0.3 eV inside the upper half's gap."], "adsorption_energy_eV": {"r²SCAN+rVV10": -0.82, "rev-vdW-DF2": -0.73, "RPBE-D3": -0.68, "HSE06-D3": -0.9, "ωB97M-V": -0.79}, "agreement": "The 5 functionals agree on the sign. They span 0.22 eV, or 27% of r²SCAN+rVV10's value.", "log10_of_the_desorption_rate_per_s": {"about": "Only an estimate, which takes the binding energy for the barrier. Its prefactor of 1e15 per second is assumed, and could be off by two or three powers of ten. Each 0.1 eV of error in the energy is about another, and r²SCAN+rVV10 mostly binds too strongly, so the true rate is probably higher, and may lie outside the range. A reaction may come first.", "150 °C": {"r²SCAN+rVV10": 5, "range_over_the_functionals": [4, 7]}, "300 °C": {"r²SCAN+rVV10": 8, "range_over_the_functionals": [7, 9]}}, "in_r²SCAN+rVV10": {"geometry": {"about": "A bond here is a distance within 0.4 Å of the sum of two covalent radii, or 0.3 Å with H.", "binding": "Its S is bonded to 1 Ti of the surface. It donates 1 hydrogen bond.", "bonds_to_the_surface": {"adsorbate S (which had bonds to 2 H) to surface Ti (which had bonds to 5 O)": {"ang": [2.71], "bond_index_ICOBI": [0.33]}}, "hydrogen_bonds_ang": [{"adsorbate S–H···O": 2.13}], "height_of_its_lowest_S_over_the_outermost_O_ang": 1.37, "its_most_changed_bonds_free_and_adsorbed_ang": {"S–H": [[1.341, 1.355], [1.341, 1.344]]}, "angles_free_and_adsorbed_deg": {"at its bonded S": [[91.9], [94.0]]}, "largest_move_in_the_slab_but_for_H_ang": {"Ti": 0.1}, "shortest_distance_to_its_periodic_images_ang": 9.23}, "parts_of_the_energy_eV": {"straining_the_slab": 0.14, "straining_the_adsorbate": 0.01, "joining_the_two_in_those_shapes": -0.97}, "rVV10's_term_within_the_whole_eV": -0.2, "bader_charges_e": {"net_on_the_adsorbate's_atoms": 0.1, "at_its_closest_bonds_before_and_after": {"adsorbate S (which had bonds to 2 H)": [0.06, -0.01], "surface Ti (which had bonds to 5 O)": [2.33, 2.33]}}, "dipole_of_the_free_adsorbate_debye": 1.01, "shift_of_the_vacuum_level_on_adsorption_eV": -0.43, "vibrations": {"about": "Harmonic and unscaled. The slab is fixed but for atoms bonded to the adsorbate (unless 6.5 or more times as heavy as their partner), so some modes are partly the slab's. The zero-point change is with all of it fixed. The adsorbed list has only modes with over 12% of their kinetic energy on the adsorbate. Modes against the surface are rough, and those under 100 cm⁻¹ aren't listed.", "free_per_cm": [2717, 2702, 1202], "adsorbed_per_cm": [2686, 2555, 1181, 542, 458, 187, 159], "change_of_zero_point_energy_on_adsorption_eV": 0.08}, "structure": {"about": "In Å, from the slab's nearest atom, with z along the outward normal.", "cell_ang": [[10.972, 0.0, 0.0], [3.312, 10.46, 0.0], [0.0, 0.0, 27.0]], "adsorbate": ["S -1.66 2.53 1.37", "H -1.07 1.32 1.28", "H -2.85 2.03 1.74"], "nearest_atoms_of_the_slab": ["O 0.00 0.00 0.00", "Ti -1.90 2.60 -1.34", "O -2.37 0.70 -1.17", "O 0.05 2.48 -1.15", "O -3.82 2.68 -1.13", "O -1.40 4.46 -1.16", "Ti -1.17 -0.91 -1.08", "Ti 1.23 0.84 -1.08", "O -2.36 -1.76 0.00", "O -3.78 5.17 0.00", "Ti -4.27 0.83 -1.46", "O 2.40 1.71 0.00"]}}, "orbital_levels_from_the_vacuum_eV": {"about": "A thin slab's edges differ from a thick crystal's, and may be those of either face. An empty level within 1.2 eV of the vacuum is left out.", "r²SCAN+rVV10": {"clean_slab_over_the_whole_zone": {"highest_filled": -7.53, "lowest_empty": -5.3}, "free_adsorbate": {"highest_filled": -6.54}, "clean_slab_on_the_mesh": {"highest_filled": -7.59, "lowest_empty": -5.22}, "with_the_adsorbate_on_the_mesh": {"highest_filled": -7.17, "lowest_empty": -4.79, "shares_of_those_on_the_adsorbate": [0.0, 0.0]}}, "HSE06": {"clean_slab_over_the_whole_zone": {"highest_filled": -8.26, "lowest_empty": -4.88}, "free_adsorbate": {"highest_filled": -7.17}, "clean_slab_on_the_mesh": {"highest_filled": -8.33, "lowest_empty": -4.82}, "with_the_adsorbate_on_the_mesh": {"highest_filled": -7.9, "lowest_empty": -4.38, "shares_of_those_on_the_adsorbate": [0.0, 0.0]}}}, "runs_below": "They are those on the slab with its adsorbate, and any that ran out of memory. The references' had like inputs, and are left out with their warnings. The first steps were stopped after six on purpose, which the DFT code can call a failure.", "run_times": ["search for poses with the learned potential PET-MAD-S 1.6.0 and D3 (129 atoms): 527 s on 16 vCPUs (Intel Xeon).", "r²SCAN+rVV10 first steps from several poses in the DFT code, 2 runs (129 atoms): 874 to 1,014 s each on 8 vCPUs (AMD EPYC).", "r²SCAN+rVV10 relaxation, 4 runs (129 atoms): 206 to 373 s each on 8 vCPUs (AMD EPYC).", "r²SCAN+rVV10 forces at displaced structures, for vibrations, in the DFT code (129 atoms): 1,602 s on 8 vCPUs (AMD EPYC).", "r²SCAN+rVV10 single point (129 atoms): 427 s on 16 vCPUs (AMD EPYC).", "rev-vdW-DF2 and RPBE single points (129 atoms): 124 s on 8 vCPUs (AMD EPYC).", "HSE06 single point (129 atoms): 25 s on one H200.", "ωB97M-V single point (129 atoms): 60 s on one H200."]}